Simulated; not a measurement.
{"material": "P4/nmm LaOF(001) on Fm-3m Rh(100)", "what": "A dielectric film's permittivity, and the inverse capacitance of its ideal interface, calculated in r²SCAN+rVV10", "check_against_measurements": "The interface capacitance from this method failed its check against measurements, so it is only an ideal, abrupt interface's and shouldn't be taken for a real device's. On six measured capacitors it did worse than guessing, being about 60 m²/F too low for two of amorphous Al₂O₃, for which sapphire stood in, and from 7 too low to 9 too high for the others. The permittivities were far better than guessing, but also missed the bars that were set beforehand: the static one through a few crystals with soft modes, and the electronic one narrowly.", "cell": {"method": "Both lattices are from r²SCAN+rVV10 in VASP, and the electrode is strained to fit the film. This is the pair's smallest fit, whose faces needn't be those that would grow. The learned potential PET-MAD, with D3's dispersion, relaxed 32 placings and chose the endings and how the two lie. r²SCAN+rVV10 in our DFT code then relaxed the stack to 0.01 eV/Å, within any symmetry that it nearly had, and with the electrode's last 3 Å held where that potential left it. The DFT runs have no spin. It wasn't searched for unstable modes, and nothing tests whether the two would react.", "film": {"bulk_lattice_lengths_A": [4.059, 4.059, 5.797], "atoms": 48, "thickness_between_outer_atoms_A": 22.2, "plane_at_the_interface_before_relaxing": "2 F"}, "electrode": {"bulk_lattice_lengths_A": [3.795, 3.795, 3.795], "atoms": 30, "thickness_between_outer_atoms_A": 9.8, "plane_at_the_interface_before_relaxing": "5 Rh", "strain_in_the_plane": "−4.3% and −4.3%"}, "shortest_distance_across": "2.16 Å, from the electrode's Rh to the film's F"}, "definitions": "The permittivity is along the film's normal. For a film of thickness t, 1/C per area is t/(ε ε₀) plus this one interface's inverse capacitance, and a capacitor's other interface adds its own. t counts from where the film would begin if all its atoms had the density of its middle, and each Å by which that plane is moved into the film adds 11.29/ε m²/F. A negative value only means that the film acts thinner than t. The added oxide thickness is the same quantity in Å of SiO₂. The electrode's imperfect screening is included. A small part of that, the Fermi level's rise within its bands, was worked out from its levels outside the program. Here t counts from 1.41 Å above the electrode's highest atom. Our DFT code's own output counts t from the input's dielectric_boundary, midway between the two sides, and lacks that small part, so it prints another value.", "with_relaxed_ions": {"method": "r²SCAN+rVV10, on 5×5 k-points with 0.15 eV of Gaussian smearing. A charged sheet over the film draws in 3×10¹² electrons per cm², and the values come from a straight line through the potential's change in the film. The ions relax in its field, at 0 K, with the film free along its normal and in shear but clamped in its plane. Constant forces cancel those that the first relaxation left.", "program": "Our DFT code (PAW, 500 eV)", "known_error": "The permittivity was a median of 4% from measurements at room temperature, on 39 crystals, but four of the five measured above 30 came out 18 to 110% too high. The inverse capacitance failed its check, and in trials on about 40 stacks a thicker film, a tighter relaxation or an electrode's finer k-mesh moved it by up to 0.8 m²/F, but for one that then fell into another structure.", "warnings": ["Some of these results are doubtful; see the notes after them."], "errors_from_the_lines_bend_and_any_leak_alone": {"permittivity": 0.5, "inverse_capacitance_m2_per_F": 0.6}, "static_permittivity": 10.7, "inverse_interface_capacitance_m2_per_F": 0.5, "added_oxide_thickness_A": 0.2, "notes_on_the_results": {"warnings": ["The gate stack's results may be inaccurate because the permittivity varies by 4.8% near the middle of the film. Use a thicker film of one material."]}}, "with_frozen_ions": {"method": "r²SCAN+rVV10, on 5×5 k-points with 0.15 eV of Gaussian smearing. A charged sheet over the film draws in 3×10¹² electrons per cm², and the values come from a straight line through the potential's change in the film. The ions are frozen.", "program": "Our DFT code (PAW, 500 eV)", "known_error": "The permittivity was 5% too high on average, against 36 measured crystals. This inverse capacitance wasn't compared with measurements. A k-mesh twice as fine moved it by up to 0.3 m²/F on ten electrodes. VASP repeated it within 0.5 on five of the six stacks that had a value in both codes.", "warnings": ["Some of these results are doubtful; see the notes after them."], "errors_from_the_lines_bend_and_any_leak_alone": {"permittivity": 0.06, "inverse_capacitance_m2_per_F": 0.8}, "electronic_permittivity": 3.15, "inverse_interface_capacitance_m2_per_F": -0.9, "added_oxide_thickness_A": -0.3, "notes_on_the_results": {"warnings": ["The gate stack's results may be inaccurate because the permittivity varies by 1.8% near the middle of the film. Use a thicker film of one material."]}}, "bulk_crystal": {"method": "The dielectric response of the film's bulk crystal in r²SCAN+rVV10, along the film's normal, at 0 K and in a fixed cell", "program": "our DFT code", "known_error": "Against measurements, the electronic value was 5% too high on average (41 crystals). The static one was a median of 5% off (43), but up to 60% too high where a mode is soft, and over three times too high in rutile.", "pressure_at_this_lattice_GPa": 0.3, "static_permittivity": 10.7, "electronic_permittivity": 3.15}, "structure": {"about": "As relaxed above. The first 48 atoms are the film's.", "cell_in_the_plane_A": [[4.059, 4.059], [-4.059, 4.059]], "symbols": "F La O O La F F La O O La F F La O O La F F La O O La F F La O O La F F La O O La F F La O O La F F La O O La F Rh Rh Rh Rh Rh Rh Rh Rh Rh Rh Rh Rh Rh Rh Rh Rh Rh Rh Rh Rh Rh Rh Rh Rh Rh Rh Rh Rh Rh Rh", "positions_A": "-4.06 4.06 40.17; 0.00 2.03 38.83; 0.00 0.00 37.43; -2.03 6.09 37.71; -2.03 4.06 36.30; 0.00 0.00 34.59; 2.03 2.03 34.71; 0.00 2.03 33.00; 0.00 0.00 31.72; 2.03 2.03 31.76; -2.03 4.06 30.49; 0.00 0.00 28.83; 2.03 2.03 28.85; 0.00 2.03 27.20; 0.00 0.00 25.93; 2.03 2.03 25.94; -2.03 4.05 24.68; 0.00 0.00 23.02; 2.03 2.03 23.03; 0.03 2.03 21.39; 0.00 0.00 20.13; 2.03 2.03 20.05; -2.03 3.98 18.91; 0.57 6.16 17.94; 0.00 4.06 40.17; 0.00 6.09 38.83; 0.00 4.06 37.43; 2.03 6.09 37.71; 2.03 4.06 36.30; 0.00 4.06 34.59; -2.03 2.03 34.71; 0.00 6.09 33.00; 0.00 4.06 31.72; -2.03 2.03 31.77; 2.03 4.06 30.49; 0.00 4.06 28.83; -2.03 2.03 28.85; 0.00 6.09 27.20; 0.00 4.06 25.93; -2.03 2.03 25.95; 2.03 4.07 24.68; 0.00 4.06 23.02; -2.03 2.03 23.08; -0.03 6.09 21.39; 0.00 4.06 20.10; -2.03 2.03 20.28; 2.03 4.14 18.91; -0.57 1.96 17.94; -1.62 3.25 6.00; -2.44 4.87 7.92; -1.62 3.25 9.88; -2.44 4.87 11.88; -1.64 3.24 13.85; -2.41 4.88 15.73; 0.81 2.44 6.00; 0.00 4.06 7.92; 0.81 2.44 9.89; 0.00 4.06 11.87; 0.80 2.44 13.82; 0.00 4.06 15.71; 1.62 4.87 6.00; 0.81 6.49 7.92; 1.62 4.87 9.88; 0.81 6.49 11.87; 1.64 4.88 13.85; 0.79 6.52 15.83; 0.00 0.00 6.00; -0.81 1.62 7.92; 0.00 0.00 9.89; -0.82 1.63 11.87; 4.06 4.06 13.86; -0.79 1.60 15.83; -0.81 5.68 6.00; 2.43 3.25 7.92; -0.81 5.68 9.89; 2.44 3.25 11.88; -0.80 5.68 13.82; 2.41 3.24 15.73"}, "notes_on_the_results": {"warnings": ["At the interface, 1 F of the film's atoms lost at least half of their bonds within it."]}, "run_times": ["structure search with the learned potential PET-MAD and D3 (78 atoms): 110 s on 16 vCPUs (AMD EPYC).", "r²SCAN+rVV10 relaxation of the stack in our DFT code (78 atoms): 281 s on 16 vCPUs (AMD EPYC).", "r²SCAN+rVV10 gating of the stack with frozen ions in our DFT code (78 atoms): 397 s on 16 vCPUs (AMD EPYC).", "r²SCAN+rVV10 gating of the stack with relaxed ions in our DFT code (78 atoms): 1,700 s on 16 vCPUs (AMD EPYC).", "r²SCAN+rVV10 dielectric response of the bulk crystal in our DFT code (6 atoms): 29 s on 16 vCPUs (AMD EPYC)."]}